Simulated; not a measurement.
{"formula": "C6H12Cl2MnN4O2", "space_group": "P2_1/c", "property": "magnetocrystalline anisotropy and orbital moments", "method": {"name": "r²SCAN with spin–orbit coupling, in the projected form, by second variation, without the spins' canting", "program": "dft", "known_error": "On insulators with first-row d³ or high-spin d⁵ ions in our tests, it missed the measured anisotropy by up to 0.35 meV per magnetic atom. On eight of those in the DFT code, second variation missed by up to 0.13 meV, which was half of that crystal's measured value, and gave the wrong sign for one with a tiny anisotropy. r²SCAN has no unique form for spins that can tilt. On 60 random magnets with small cells, in the DFT code but with older PAW data and coarser k-meshes, the spin–orbit part in its multicollinear form, which we trust less, differed from the projected form's by a median of 21%, and had the other sign for 6."}, "notes": ["These values belong to the calculated collinear order, which may well not be the real one, and another order would have others.", "In the calculated order, spins are opposed in all of the Mn–Mn pairs at 6.06 Å and in none at 7.85 Å. The real crystal's pattern can be another.", "The anisotropy is for 0 K, and includes the dipolar energy. We haven't tested the orbital moments against measurements.", "The remaining notes are on the crystal's structure and ground state.", "Without a U, the gap in r²SCAN+rVV10 of a compound with moments on an open d shell can be several times too narrow.", "r²SCAN+rVV10 can choose the wrong magnetic order, or give one to a crystal that really has none."], "caution": "Some of these results are doubtful; see the notes after them.", "structure": {"cell": {"a": 7.851, "b": 9.125, "c": 7.985, "beta": 95.56}, "sites": [["Mn", "2a", 0, 0, 0], ["C", "4e", 0.3393, 0.0195, 0.2531], ["C", "4e", 0.3634, 0.1531, 0.0334], ["C", "4e", 0.4944, 0.5651, 0.2375], ["O", "4e", 0.085, 0.0319, 0.7485], ["N", "4e", 0.2514, 0.075, 0.1093], ["N", "4e", 0.4819, 0.6502, 0.3776], ["H", "4e", 0.0287, 0.1076, 0.6759], ["H", "4e", 0.0843, 0.5564, 0.179], ["H", "4e", 0.2772, 0.5501, 0.8378], ["H", "4e", 0.3376, 0.2102, 0.9155], ["H", "4e", 0.372, 0.6949, 0.4137], ["H", "4e", 0.3855, 0.5441, 0.1482], ["Cl", "4e", 0.1173, 0.7383, 0.0129]], "relaxed_in": "r²SCAN+rVV10", "starting_structure": "a measured one from the Crystallography Open Database"}, "values": {"anisotropy_constant_MJ_per_m3": 0.0041, "anisotropy_energy_meV_per_magnetic_atom": 0.0072, "easy_axis": "[−0.01 0 1]", "hard_axis": "b", "direction_is_clear_of_the_known_error": false, "orbital_moments_μB": {"spins along [−0.01 0 1]": {"Mn": 0.003}, "spins along [1 0 0.11]": {"Mn": 0.003}}}, "ground_state": {"method": "r²SCAN+rVV10", "program": "dft", "energy_above_hull_meV_per_atom": 153, "magnetic_order": "antiferromagnetic"}, "notes_on_the_results": {"notes": ["Spin–orbit coupling is added to the collinear state by second variation. In r²SCAN the spin moments within atomic spheres are Mn ±4.24 μB. Without spin–orbit coupling, and on a rough k-mesh, the gap is about 3.1 eV.", "The easiest direction comes out as [−0.01 0 1]. Spins along [1 0 0.11] cost 0.0072 meV per magnetic atom more, and along b, the hardest, 0.0969. The barrier between the first two is K = 0.0041 MJ/m³. K is less than semilocal functionals usually miss by in an insulator, so which direction is easier isn't settled.", "In meV per magnetic atom, the energy along [1 0 0.11] less that along [−0.01 0 1] is made of +0.0156 from spin–orbit coupling in second variation and −0.0084 from the dipolar fields between the atoms (without a sample's shape). Half the change in each element's spin–orbit energy is Mn +0.0129, C −0.0006, O −0.0033, N +0.0000, H +0.0000, Cl +0.0064. That splits what two elements cause together equally between them, and would add up to the first part if second order were exact.", "Orbital moments are means over a site's atoms, projected on orthogonalised (Löwdin) atomic orbitals, in second variation, and positive where parallel to the atom's spin.", "The dipolar part is summed over the spin density of the run without spin–orbit coupling. It leaves out each atom's field on itself, taking an atom to be all the points that lie nearest to it. With touching spheres as the atoms, it would be −0.0091 meV per magnetic atom, in place of −0.0084.", "In its projected form, r²SCAN sees the spin density only along the direction that is being tested, so a tilt of the spins away from that direction has no exchange field. Symmetry lets the spins cant when they lie along some of these directions. The projected form leaves out the energy of that canting, which can exceed the whole anisotropy, and reverse its sign. Second variation in the multicollinear form, which includes canting but can also give an ion a false anisotropy, above all one of spin ½, would make the whole energy along [1 0 0.11] less that along [−0.01 0 1] −0.0003 meV per magnetic atom, in place of +0.0072, and [0.93 0 1] the easiest direction.", "The finest k-mesh has 216 points, with a smearing of 0.05 eV. The directions are compared by their free energies at that smearing. The PAW data and the cutoff, of 594 eV, are the defaults of the DFT code."]}, "run_times": {"this_property": ["r²SCAN single point (54 atoms, 3×3×3 k-mesh, spin-polarised): 44 s on 8 vCPUs (Intel Xeon).", "NumPy and SciPy, dipolar sum over the spin density: 80 s on 8 vCPUs (Intel Xeon).", "r²SCAN single point with force-theorem magnetic anisotropy, continued from the converged state, 2 runs (54 atoms, 3×3×3 k-mesh, 6×6×6 k-mesh for the non-self-consistent bands, spin-polarised): 8.4 to 9.6 min each on 8 vCPUs (Intel Xeon).", "Together these used 2.7 vCPU-hours."]}}